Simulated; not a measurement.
{"fragment": "Si2Cl6", "formula": "Si2Cl6", "face": "TaSi₂(10-12)", "about": "Part of a network of reactions for the thermal atomic layer deposition of TaSi2 on itself. The slab was cut from the crystal at rev-vdW-DF2's lattice (a = 4.800, c = 6.586 Å), and is 7.6 Å thick, with its lowest 52% of atoms held and Si outermost. In rev-vdW-DF2 it had the lowest surface energy of 24 endings of 6 low-index faces that aren't polar, each in its smallest cell, at chemical potentials midway between those of the film's equilibria with its two neighbouring solids. In rev-vdW-DF2's tests of this slab with Cl, CO and an adatom, a finer k-mesh than the energies' moved an energy of adsorption by up to 0.009 eV (0.6%), a wider cell (where the site was the same) by 0.01 eV (0.7%), and more held layers by 0.06 eV (3.8%), where the percentages are of those energies' mean size.", "method": "Plane-wave PAW DFT. rev-vdW-DF2 made the structures and vibrations, from starts that learned potentials proposed, and r²SCAN+rVV10, optB88-vdW and RPBE are single points on those structures. optB88-vdW is close kin to rev-vdW-DF2, so their agreement shows little, and RPBE has no dispersion, so it binds large fragments too weakly. A star marks what is adsorbed. Each fragment is alone in its cell on a clean face, where a film that grows is crowded and rough. Energies are electronic, with no zero-point energy unless they say so. The slab is Ta27Si60, with its lowest 45 atoms held, in a cell of 1.53 nm² by 27.5 Å, with a dipole correction. Its k-mesh is 2×2 shifted for structures and 3×3 shifted for energies, which are extrapolated from a Gaussian smearing of 0.2 eV. Each energy had a search for lower electronic states. rev-vdW-DF2's also tested for a magnet, and the other methods have spin only where it found one. Free molecules and solids were relaxed in rev-vdW-DF2 too, in cells and meshes of their own, and each method has one cutoff for them and the slab. Atoms count as bonded within 1.22 times the sum of their covalent radii plus 0.1 Å, and hollows of different stacking aren't told apart. Wavenumbers are with the slab held still, so by the reduced mass the stretch of a bond to one of its atoms is too low, by up to about half where that atom is much the lighter.", "search": "The learned potential PET-MAD relaxed 112 starts, which were made by bringing the free molecule down onto the face, so a form that lies behind a barrier isn't among them. It then tried 96 changes to the lowest. Another learned potential relaxed 144 more starts. DFT relaxed 5 of the proposed structures.", "known_errors": ["Against 9 binding energies of H, O and small molecules on Ru, Rh and Ir, derived from measurements, the mean absolute error was 0.33 eV (29% of the mean size) in rev-vdW-DF2, 0.49 (43%) in r²SCAN+rVV10, 0.33 (29%) in optB88-vdW and 0.29 (25%) in RPBE. In rev-vdW-DF2, all of them were too strong. RPBE's error is mostly that of NH₃ and two alkanes, which it binds too weakly or not at all. In rev-vdW-DF2, 7 differences between them of over 0.2 eV (0.61 on average) were 25% off, and 100% had the right sign. So rev-vdW-DF2 missed our pass mark (0.2 eV and 25%, with differences under 50% off and 85% right in sign). Trends between faces are barely tested. No measured case had a halogen, a precursor or a large ligand, or was on Mo or a compound.", "A random 75 early fragments were searched again, about three times as hard and from another seed. In rev-vdW-DF2 that found a state over 0.1 eV lower (3% of a mean formation energy) in 6 of them, by at most 0.8 eV. The larger ones among them had had about 50 to 65 starts on PET-MAD, where later ones have 112."], "adsorption_energy_eV": {"reaction": "Si2Cl6(g) → Si2Cl6*", "rev-vdW-DF2": -0.52, "r²SCAN+rVV10": -0.54, "optB88-vdW": -0.67, "RPBE": 0.42, "range": "1.09 eV, 203% of their mean size (0.15 eV without RPBE)", "signs": "differ, but only by RPBE's"}, "formation_energy_eV": {"reaction": "6 HCl(g) + 2 SiH4(g) → Si2Cl6* + 7 H2(g)", "rev-vdW-DF2": -5.27, "r²SCAN+rVV10": -5.46, "optB88-vdW": -5.58, "RPBE": -3.6, "range": "1.98 eV, 40% of their mean size (0.31 eV without RPBE)", "signs": "agree"}, "desorption": {"about": "Whole, by detailed balance with an ideal gas, assuming that every collision sticks with no barrier, on 15 sites a nm². It may react sooner. The adsorbate's atoms vibrate harmonically on a rigid slab, with imaginary modes and those under 50 cm⁻¹ raised to that, which understates the entropy of what is loosely bound.", "°C": [200, 300, 400], "rev-vdW-DF2_zero_point_change_on_adsorbing_eV": 0.02, "free_energy_of_adsorption_at_10_Pa_eV": {"rev-vdW-DF2": [0.79, 1.05, 1.31], "r²SCAN+rVV10": [0.77, 1.03, 1.29], "optB88-vdW": [0.64, 0.9, 1.16]}, "log10_rate_constant_per_s": {"rev-vdW-DF2": [12.1, 12.9, 13.4], "r²SCAN+rVV10": [11.9, 12.7, 13.3], "optB88-vdW": [10.6, 11.6, 12.3], "range": [1.5, 1.3, 1.1]}, "unbound_at_this_structure_or_too_weakly_bound_for_a_rate_in": ["RPBE"]}, "in_rev-vdW-DF2": {"bonded": "no bond to the slab", "bonds_to_the_slab_Å": "none, and the nearest contact is 3.60 Å", "own_bonds_Å": {"Cl1–Si2": 2.05, "Si2–Cl3": 2.05, "Si2–Cl4": 2.05, "Si2–Si5": 2.37, "Si5–Cl6": 2.05, "Si5–Cl7": 2.05, "Si5–Cl8": 2.06}, "bader_charge_e": -0.08, "bader_charges_e": {"Cl1": -0.73, "Si2": 2.15, "Cl3": -0.74, "Cl4": -0.71, "Si5": 2.13, "Cl6": -0.74, "Cl7": -0.71, "Cl8": -0.73}, "work_function_eV": {"clean": 4.94, "with_it": 4.86}, "largest_move_of_a_slab_atom_Å": 0.01, "wavenumbers_cm-1": "10 12 18 23 31 33 37 78 79 114 116 128 162 167 195 198 226 325 430 555 560 564 578 581", "structure_Å": "Cl1 0.00 0.00 3.30; Si2 1.75 -0.80 4.01; Cl3 3.32 -0.07 2.92; Cl4 1.99 -0.24 5.96; Si5 1.67 -3.16 3.88; Cl6 -0.01 -3.78 2.87; Cl7 1.63 -3.96 5.76; Cl8 3.34 -3.87 2.90"}, "run_times": ["a search for a fragment's poses with the learned potential PET-MAD (95 atoms): 950 s on 16 vCPUs (AMD EPYC).", "relaxations with a learned potential, and not DFT (95 atoms): 17 s on one shared H100.", "rev-vdW-DF2 relaxation of a slab, 6 runs (87 to 95 atoms): 36 to 462 s each on 16 vCPUs (AMD EPYC).", "rev-vdW-DF2 single point on a slab, with a search for lower electronic states, 3 runs (87 to 95 atoms): 43 to 578 s each on 16 vCPUs (AMD EPYC).", "r²SCAN+rVV10 single point on a slab, with a search for lower electronic states, 2 runs (87 to 95 atoms): 280 to 309 s each on 16 vCPUs (AMD EPYC).", "optB88-vdW single point on a slab, with a search for lower electronic states, 2 runs (87 to 95 atoms): 91 to 106 s each on 16 vCPUs (AMD EPYC).", "RPBE single point on a slab, with a search for lower electronic states, 2 runs (87 to 95 atoms): 67 to 77 s each on 16 vCPUs (AMD EPYC).", "rev-vdW-DF2 force constants of an adsorbate by finite differences in the DFT code, 2 runs (95 atoms): 659 to 1,217 s each on 16 vCPUs (AMD EPYC)."]}